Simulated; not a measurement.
{"formula": "Ga2AsP", "space_group": "P-4m2", "property": "point defect", "of": {"defect": "O on P's site"}, "method": {"name": "HSE06 supercell at one k-point, with the atoms held where r²SCAN left them after a search in PBEsol, and corrected for its size", "program": "VASP 6.6.1, with our DFT code for the band gap and the permittivities, and pydefect 0.10.1 for the correction", "known_error": "Twenty donors' levels were 0.13 eV from measured ones on average, but the eight deeper than 0.1 eV were 0.3 off and the worst 1.2."}, "notes": ["Only the nearest neighbours are listed, so longer bonds may be left out.", "The remaining notes are on the crystal's structure and ground state.", "The gap in r²SCAN is typically 20 to 30% too narrow, by our tests."], "caution": "Some of these results are doubtful; see the notes after them.", "values": {"host_band_gap_eV": 1.89, "stable_charges": [1, -1], "further_charges_may_be_stable": true, "transition_levels": [{"charges": "+1/-1", "above_valence_band_eV": 1.09, "below_conduction_band_eV": 0.8}]}, "structure": {"cell": {"a": 3.929, "c": 5.559}, "sites": [["Ga", "2g", 0, 0.5, 0.2585], ["As", "1a", 0, 0, 0], ["P", "1c", 0.5, 0.5, 0.5]], "relaxed_in": "r²SCAN", "starting_structure": "an ordered model of a disordered alloy, made by putting other elements into a structure from the Materials Project or the Crystallography Open Database and relaxing it with the learned potential PET-OMat"}, "ground_state": {"method": "r²SCAN", "program": "our DFT code", "energy_above_hull_meV_per_atom": 8, "magnetic_order": "none"}, "notes_on_the_results": {"notes": ["Charges from +1 to −3 were calculated, in a supercell of 48 atoms whose images lie 10.4 Å apart. There, at one mean-value k-point, away from Γ, VASP relaxed 15 defect structures with PBEsol, and then, with r²SCAN, the best at each charge that the defect held. A relaxation stops, often at its first step in the second functional, once it is predicted to gain under 4 meV more in the first or 8 meV in the second, and that gain is counted. One that runs out of steps may have up to 50 meV left. The size correction (after Kumagai and Oba) uses a static permittivity of 12.3.", "VASP then ran HSE06 on four of the defect's structures and on the perfect cell, with the atoms held. Those are the states that were stable in r²SCAN or might become so, and the hybrid hasn't tested any other charge. The valence-band top is the perfect cell's highest level, moved by r²SCAN's step from its k-point to the true top, and the gap of 1.9 eV is HSE06's by our DFT code.", "As the Fermi level rises through the gap, the defect's charge goes from +1 to −1. (+1/−1) lies 1.09 eV above the valence-band top and 0.80 eV below the conduction-band bottom. It takes more than one electron at once, but there the charge 0 lies 0.02 eV higher, so near that a negative U isn't shown.", "Counting from the valence-band top, the study from r²SCAN's energies, in the same gap, has (+1/−1) at 0.99 eV.", "At a charge of +1, it has 4 Ga at 2.15 to 2.23 Å, where P had 4 Ga at 2.38 Å. At a charge of −1, it has 3 Ga at 1.94 to 2.06 Å, where P had 4 Ga at 2.38 Å, and lies 0.8 Å off the site, and one Ga atom has moved 0.9 Å towards the defect's site.", "Another form of this crystal is 4 meV per atom lower, so this one may be unstable to a distortion that this supercell can't hold."]}, "run_times": {"this_property": ["Our DFT code, r²SCAN single point (4 atoms, 96 k-points): 5 s on 4 vCPUs (AMD EPYC).", "Our DFT code, HSE06 single point with band energies (4 atoms, 108 k-points, bands at 1 k-point): 13 s on 16 vCPUs (AMD EPYC).", "Our DFT code, r²SCAN single point with band energies (4 atoms, 216 k-points, bands at 4 k-points): 7 s on 4 vCPUs (AMD EPYC).", "Our DFT code, r²SCAN DFPT Γ-point phonons, permittivity and Born charges with their ground state (4 atoms, 245 k-points, 1,183-point k-mesh for the density and further k-points of its own for the field's response): 41 s on 4 vCPUs (AMD EPYC).", "pydefect, finite-size charge corrections, 19 runs: 2 s each on 4 vCPUs (AMD EPYC), summing to 38 s.", "Its runs, timed or not, include those on the perfect crystal, and the semilocal search for the defect's structures."]}}